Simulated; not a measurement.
{"formula": "Sn2P2Se6", "space_group": "P2_1/c", "property": "relaxed structure and ground state", "method": {"name": "revPBE+D3", "program": "dft", "in_general": "The crystal is relaxed with density functional theory in a plane-wave PAW code, using revPBE+D3, with spin. That is revPBE, a GGA functional, with the D3(BJ) correction for dispersion forces. DFT starts from a learned potential's guess (PET-MAD or PET-OMat) where that lies near the starting structure, and from the starting structure too where the guess goes far. A few collinear magnetic orders are tried wherever a moment survives, and the relaxation keeps the starting symmetry unless such an order lowers it. All this is at 0 K, for perfectly ordered crystals, without zero-point energy, spin–orbit coupling or a Hubbard U."}, "notes": ["Its formula, as written here, counts as 2 formula units."], "values": {"volume_Å3_per_atom": 23.9, "density_g_per_cm3": 5.37, "formation_energy_eV_per_atom": -0.252, "band_gap_eV": 1.0, "least_direct_gap_eV": 1.2, "magnetic_order": "none"}, "structure": {"cell": {"a": 6.726, "b": 7.522, "c": 11.455, "beta": 124.41}, "sites": [["Sn", "4e", 0.2106, 0.1091, 0.2498], ["P", "4e", 0.13, 0.6078, 0.065], ["Se", "4e", 0.1139, 0.1873, 0.9458], ["Se", "4e", 0.2906, 0.7044, 0.953], ["Se", "4e", 0.3892, 0.0125, 0.7737]], "relaxed_in": "revPBE+D3", "starting_structure": "a measured one from the Crystallography Open Database", "before_relaxation": {"space_group": "P2_1/c", "cell": {"a": 6.81, "b": 7.679, "c": 11.706, "beta": 124.47}, "sites": [["Sn", "4e", 0.2158, 0.1251, 0.254], ["P", "4e", 0.1249, 0.6062, 0.0649], ["Se", "4e", 0.1083, 0.1916, 0.944], ["Se", "4e", 0.2862, 0.6979, 0.9585], ["Se", "4e", 0.3787, 0.0075, 0.7693]]}}, "measured": ["Measured at an unlisted temperature: a = 6.810 Å, b = 7.679 Å, c = 11.706 Å and β = 124.47° (Soviet Physics, Crystallography 33, 761, 1988; COD 1540830). The relaxed volume is 5.3% smaller. In the measured cell, the relaxed fractional coordinates put every atom within 0.13 Å of its measured place."], "notes_on_the_results": {"notes": ["Relaxed Sn₂P₂Se₆ (its formula unit is taken as SnPSe₃): space group P2_1/c, 20 atoms in the primitive cell, 23.90 Å³ per atom, 5.37 g/cm³", "Neighbours: Sn has 8 Se at 3.00 to 3.23 Å. P has 3 Se (1 at 2.20 and 2 at 2.21 Å) and 1 P at 2.23 Å. Se1 has 1 P at 2.20 Å and 3 Sn (1 at 3.04, 1 at 3.08 and 1 at 3.21 Å). Se2 has 1 P at 2.21 Å and 3 Sn (2 at 3.14 and 1 at 3.23 Å). Se3 has 1 P at 2.21 Å and 2 Sn at 3.00 and 3.04 Å.", "DFT ends in this structure both from the starting structure and from a learned potential's guess.", "Formation energy: −0.252 eV per atom, from white Sn (space group I4_1/amd; revPBE+D3 puts this form 96 meV per atom lower than grey Sn), black P (space group Cmce; measured enthalpies usually start from red P or else from white P, which lies higher) and trigonal Se (space group P3_121).", "Magnetism: no moments survive from a start with parallel spins.", "Band gap (revPBE+D3): 1.00 eV, indirect, from a point near k = (0, 0.33, 0) to a point near k = (0.38, 0, −0.66). The least direct gap is 1.20 eV, at a point near k = (0.42, 0, −0.65). Here k is in the reciprocal axes of the conventional cell."]}, "run_times": {"this_calculation": ["revPBE+D3 single point, 2 runs (20 atoms, 24 k-points, spin-polarised): 41 to 44 s each on 4 vCPUs (AMD EPYC).", "revPBE+D3 relaxation, 2 runs (20 atoms): 23 s (90 k-points, 6 steps) and 33 s (24 k-points, 12 steps) on 16 vCPUs.", "revPBE+D3 relaxation, 2 runs (20 atoms, 12 k-points): 12 s (5 steps) and 19 s (6 steps) on 4 vCPUs (AMD EPYC).", "revPBE+D3 single point with band energies (20 atoms, 24 k-points, bands at 71 k-points): 12 s on 16 vCPUs (Intel Xeon).", "revPBE+D3 single point with band energies, 2 runs (20 atoms, 24 k-points): 18 s (bands at 30 k-points) and 23 s (bands at 27 k-points) on 4 vCPUs (AMD EPYC).", "s-dftd3, D3 dispersion energies at several volumes (20 atoms): 2 s on 4 vCPUs (AMD EPYC).", "Together these used 29 vCPU-minutes."]}}